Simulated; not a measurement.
{"material": "amorphous SiO₂/largely crystalline HfO₂ with an oxide layer of 75% Nb and 25% Te", "family": "dipole layers between amorphous silica and largely crystalline hafnia", "design": {"dopant": "Te", "codopant": "Nb", "share": 75}, "added_cations_1e14_per_cm2": {"Nb": 5.44, "Te": 1.81}, "method": "Learned potentials made this structure. NEP89 quenched the two films, and PET-MAD relaxed them, and then, with every mass set to 25 u, melted the middle of the stack at 5000 K, held it at 3200 K for 4.5 ps, cooled it to 1400 K in 9 ps and then to 100 K, and relaxed it. r²SCAN at 500 eV (PAW, Γ point, dipole correction) then relaxed it for up to 12 steps, towards 0.12 eV/Å. Atoms tagged 0 stayed where the potentials put them, and those tagged 2 moved as one body. The undoped stacks' and crystalline oxides' values were calculated beforehand in the DFT code, with the same PAW files. A threshold shift is the vacuum step of a blank, which is the same stack with a layer of HfO₂, less this stack's.", "check_against_measurements": "This method missed its check: for six elements, differences between mean shifts were 0.32 V off, where 0.25 was allowed and predicting no change gives 0.44. That supports a large change's direction, and not its size. The other quantities are unchecked. No measured shift was compared for Nb. No measured shift was compared for Te.", "limits": "There is no silicon channel, gate metal or fixed charge, and the layer was put at the interface by hand. The potentials have no explicit long-range electrostatics. PET-MAD's energies favour large dipoles more than r²SCAN's do, so it probably exaggerates differences between layers. The slab's free faces can set its gap. The melt's height is fixed by an assumed volume for each oxide, which the added thickness mostly repeats.", "note": "This is one small glass. Its step scatters from glass to glass by 0.6 to 1.2 V, depending on the layer, so only the mean of many is a prediction. A state's shares are as the DFT code divides it among the atoms, and another division would give other shares.", "zero_of_the_shifts": "The blank only adds HfO₂ to HfO₂, which should shift nothing, yet its vacuum step lies 0.26 ± 0.05 V from that of the stack with no layer, for an unknown cause. So the zero of these shifts is unsure by about that much, and those from the blank were mostly more negative than the measured ones.", "threshold_shift_of_all_cells_V": {"mean": -0.487, "standard_error": 0.064, "cells": 126, "mean_from_the_stack_with_no_layer": -0.21}, "left_out_of_the_mean_because": "the gap was under 0.2 eV", "r2SCAN": {"vacuum_step_hafnia_less_silica_eV": -3.295, "slab_gap_eV": 0.047, "highest_filled_state_shares": {"O": 0.93, "Si": 0.07, "Hf": 0.0, "Nb": 0.0, "Te": 0.0}, "lowest_empty_state_shares": {"O": 0.31, "Si": 0.0, "Hf": 0.04, "Nb": 0.64, "Te": 0.01}, "threshold_shift_V": 1.668, "largest_force_left_eV_per_angstrom": 0.093, "dopants": {"Nb": {"effective_coordination_number": 4.63, "oxygen_bond_angstrom": 1.935, "share_of_its_oxygens_on_Si": 0.24, "share_of_its_oxygens_on_Hf": 0.48}, "Te": {"effective_coordination_number": 2.99, "oxygen_bond_angstrom": 1.881, "share_of_its_oxygens_on_Si": 0.5, "share_of_its_oxygens_on_Hf": 0.17}}, "Si_O_Si_bridges": 42, "oxygens_on_one_Si": 12, "O_O_bonds": 0}, "structure_from_the_learned_potentials": {"cell_angstrom": [10.5, 10.5, 30.0], "elements": "O O O Si O Si Si Si O O O O O O Si O Si Si O O O O O O Si O Si O O Si Si Si O Si O O O Si Si O O O O O O O O Si O O O Si O Si O O O O O O Si O Si O Si O Si O Si O Si O O O O O O O Hf O O O O O O Hf Hf Hf O Hf O Hf O O Hf O O O O O O O O O O Hf O O Hf O O O O Hf O Hf Hf O O O O Hf O Hf O O Hf O O O Hf Hf O O Hf Hf Hf Hf O Hf Hf O O Hf O O Nb Nb Nb O O Te O Te O O O O O Nb O O O O O O O O O Nb Nb", "tags": "101000111111111001111000110001010101111100111011101011100000001001110000112112112122122211111222121211211222112211112222212112211111212222212221111111111111111111111111111", "positions_angstrom": [[6.256, 6.048, 11.06], [4.009, 0.845, 5.824], [1.116, 6.268, 12.69], [4.506, 9.771, 5.939], [3.148, 3.468, 6.291], [2.521, 4.906, 6.888], [2.523, 6.004, 9.521], [8.361, 3.038, 9.045], [2.194, 3.908, 12.345], [10.453, 6.278, 15.452], [4.876, 7.502, 17.229], [10.126, 4.205, 12.4], [1.272, 5.152, 10.247], [4.288, 4.672, 17.095], [3.461, 4.071, 13.32], [4.399, 2.02, 8.184], [7.486, 9.611, 6.13], [5.215, 2.663, 9.402], [2.738, 3.566, 18.798], [4.828, 1.66, 10.636], [7.662, 8.186, 10.655], [7.993, 0.663, 5.989], [10.472, 0.589, 6.374], [8.596, 8.468, 5.716], [5.57, 0.322, 11.128], [7.919, 6.209, 8.862], [9.773, 7.464, 6.272], [3.448, 8.718, 5.228], [9.188, 4.302, 8.401], [1.006, 4.88, 11.832], [3.411, 1.947, 6.887], [4.884, 5.224, 11.059], [0.634, 7.739, 5.382], [8.469, 1.318, 11.496], [2.069, 1.305, 7.545], [9.134, 10.448, 10.983], [7.009, 9.398, 13.585], [9.046, 8.837, 11.162], [8.453, 8.809, 14.075], [6.159, 5.517, 15.342], [2.666, 6.396, 6.18], [0.243, 10.16, 8.769], [10.329, 8.193, 10.448], [4.784, 4.088, 9.949], [8.046, 4.084, 16.439], [9.349, 5.873, 6.199], [5.748, 9.894, 9.838], [9.307, 3.292, 13.46], [1.887, 7.467, 9.108], [8.902, 1.745, 8.267], [6.746, 2.927, 8.928], [9.834, 4.478, 6.913], [3.613, 6.19, 10.717], [6.958, 4.075, 15.207], [8.684, 2.651, 10.592], [1.863, 9.152, 7.068], [10.144, 7.732, 7.849], [6.03, 9.548, 5.358], [9.42, 3.087, 6.108], [0.948, 4.583, 7.062], [9.185, 1.55, 6.667], [3.348, 5.159, 8.245], [6.944, 6.91, 9.848], [7.209, 9.273, 7.693], [2.166, 7.961, 5.954], [6.929, 0.926, 11.751], [0.501, 8.427, 9.007], [9.091, 1.79, 12.918], [1.078, 0.036, 7.429], [4.611, 9.432, 7.537], [5.838, 8.989, 8.491], [5.655, 7.423, 8.88], [8.349, 4.359, 20.928], [8.719, 6.096, 19.122], [1.745, 4.409, 24.72], [5.903, 4.386, 21.087], [10.166, 1.134, 17.503], [4.184, 0.9, 24.77], [4.043, 2.819, 16.115], [9.383, 8.17, 17.332], [1.78, 2.663, 22.763], [5.565, 2.666, 19.173], [1.744, 0.909, 24.716], [6.996, 7.904, 24.721], [0.685, 0.822, 21.137], [5.621, 4.403, 23.247], [0.373, 4.406, 23.244], [8.29, 6.152, 24.344], [0.66, 4.506, 21.108], [7.133, 2.656, 20.585], [3.322, 9.512, 19.021], [2.077, 6.179, 20.699], [3.264, 5.446, 14.289], [4.186, 4.402, 24.771], [5.621, 0.902, 23.248], [9.434, 0.905, 24.772], [0.456, 2.58, 19.509], [1.782, 9.654, 22.762], [8.43, 8.037, 20.656], [9.437, 4.404, 24.77], [9.224, 9.746, 15.128], [0.675, 7.842, 21.047], [9.753, 2.657, 22.954], [3.141, 1.077, 20.448], [10.487, 4.231, 17.542], [8.288, 9.652, 24.346], [9.758, 9.657, 22.957], [4.505, 2.652, 22.957], [4.604, 7.882, 19.357], [0.413, 9.687, 19.29], [7.031, 6.155, 22.761], [9.756, 6.155, 22.951], [3.31, 6.147, 19.033], [4.61, 4.499, 19.423], [5.88, 6.121, 19.222], [9.818, 4.384, 19.546], [8.287, 2.654, 24.347], [4.506, 9.651, 22.954], [7.032, 9.649, 22.763], [6.996, 4.406, 24.717], [1.746, 7.903, 24.714], [4.599, 0.712, 19.062], [1.782, 6.151, 22.758], [7.199, 9.72, 20.606], [6.763, 9.535, 16.365], [4.506, 6.152, 22.954], [0.37, 0.908, 23.247], [2.084, 3.645, 16.208], [5.842, 9.588, 19.1], [3.266, 4.435, 21.023], [2.02, 9.65, 20.601], [2.056, 2.762, 20.7], [9.438, 7.902, 24.767], [5.917, 7.932, 21.063], [0.373, 7.903, 23.242], [5.624, 7.901, 23.247], [3.037, 6.151, 24.343], [3.036, 2.654, 24.345], [4.186, 7.901, 24.771], [7.277, 6.166, 20.651], [3.038, 9.651, 24.345], [7.03, 2.652, 22.764], [6.993, 0.903, 24.717], [9.938, 7.801, 19.36], [8.578, 2.682, 18.974], [1.949, 8.348, 14.421], [1.603, 6.681, 14.474], [4.556, 6.415, 15.864], [8.324, 10.209, 16.789], [5.923, 0.88, 21.022], [4.787, 4.483, 12.503], [8.828, 6.593, 16.362], [4.812, 7.837, 14.453], [5.249, 9.655, 14.191], [8.403, 10.149, 18.813], [4.106, 1.218, 17.228], [0.764, 6.122, 19.047], [3.582, 2.734, 14.185], [5.892, 2.928, 15.425], [2.018, 4.872, 17.518], [7.883, 4.001, 13.86], [9.273, 8.516, 12.749], [10.06, 3.006, 14.919], [8.497, 0.954, 20.886], [8.081, 7.398, 14.825], [2.499, 6.413, 16.408], [7.969, 1.495, 16.35], [3.2, 7.893, 20.904], [4.778, 9.999, 12.343], [9.456, 2.73, 16.666], [9.896, 0.945, 19.537]]}, "structure_after_r2SCAN": {"cell_angstrom": [10.5, 10.5, 30.0], "elements": "O O O Si O Si Si Si O O O O O O Si O Si Si O O O O O O Si O Si O O Si Si Si O Si O O O Si Si O O O O O O O O Si O O O Si O Si O O O O O O Si O Si O Si O Si O Si O Si O O O O O O O Hf O O O O O O Hf Hf Hf O Hf O Hf O O Hf O O O O O O O O O O Hf O O Hf O O O O Hf O Hf Hf O O O O Hf O Hf O O Hf O O O Hf Hf O O Hf Hf Hf Hf O Hf Hf O O Hf O O Nb Nb Nb O O Te O Te O O O O O Nb O O O O O O O O O Nb Nb", "tags": "101000111111111001111000110001010101111100111011101011100000001001110000112112112122122211111222121211211222112211112222212112211111212222212221111111111111111111111111111", "positions_angstrom": [[6.33, 6.088, 11.026], [4.009, 0.845, 5.824], [1.223, 6.394, 12.713], [4.506, 9.771, 5.939], [3.148, 3.468, 6.291], [2.521, 4.906, 6.888], [2.574, 6.046, 9.508], [8.378, 3.049, 9.041], [2.279, 4.051, 12.504], [10.71, 6.537, 15.531], [5.193, 7.832, 17.246], [10.224, 4.307, 12.382], [1.371, 5.175, 10.288], [4.543, 5.031, 17.15], [3.609, 4.262, 13.376], [4.399, 2.02, 8.184], [7.486, 9.611, 6.13], [5.22, 2.694, 9.384], [3.068, 3.985, 18.878], [4.852, 1.704, 10.641], [7.638, 8.307, 10.752], [7.993, 0.663, 5.989], [10.472, 0.589, 6.374], [8.596, 8.468, 5.716], [5.644, 0.388, 11.078], [8.152, 6.383, 9.002], [9.773, 7.464, 6.272], [3.448, 8.718, 5.228], [9.188, 4.302, 8.401], [1.112, 4.981, 11.869], [3.411, 1.947, 6.887], [4.958, 5.29, 11.009], [0.634, 7.739, 5.382], [8.531, 1.4, 11.522], [2.069, 1.305, 7.545], [9.211, 10.523, 11.066], [7.176, 9.667, 13.742], [9.067, 8.901, 11.189], [8.632, 9.036, 14.135], [6.373, 5.803, 15.337], [2.666, 6.396, 6.18], [0.243, 10.16, 8.769], [10.328, 8.23, 10.465], [4.79, 4.115, 9.948], [8.319, 4.436, 16.431], [9.349, 5.873, 6.199], [5.77, 9.937, 9.817], [9.406, 3.429, 13.452], [1.888, 7.486, 9.12], [8.902, 1.745, 8.267], [6.761, 2.931, 8.949], [9.834, 4.478, 6.913], [3.678, 6.254, 10.692], [7.174, 4.367, 15.245], [8.738, 2.702, 10.592], [1.863, 9.152, 7.068], [10.144, 7.732, 7.849], [6.03, 9.548, 5.358], [9.42, 3.087, 6.108], [0.948, 4.583, 7.062], [9.185, 1.55, 6.667], [3.348, 5.159, 8.245], [7.029, 6.987, 9.841], [7.209, 9.273, 7.693], [2.166, 7.961, 5.954], [6.982, 0.997, 11.744], [0.486, 8.432, 9.008], [9.113, 1.926, 12.958], [1.078, 0.036, 7.429], [4.611, 9.432, 7.537], [5.838, 8.989, 8.491], [5.655, 7.423, 8.88], [8.725, 4.757, 21.005], [9.094, 6.517, 19.228], [2.158, 4.824, 24.775], [6.283, 4.807, 21.134], [10.53, 1.538, 17.582], [4.597, 1.315, 24.824], [4.266, 3.153, 16.204], [9.783, 8.506, 17.367], [2.194, 3.078, 22.818], [5.922, 3.071, 19.237], [2.157, 1.324, 24.771], [7.41, 8.319, 24.775], [1.072, 1.218, 21.191], [6.035, 4.818, 23.301], [0.787, 4.821, 23.299], [8.703, 6.567, 24.399], [1.047, 4.918, 21.166], [7.508, 3.066, 20.629], [3.71, 9.911, 19.08], [2.453, 6.59, 20.737], [3.471, 5.666, 14.323], [4.6, 4.817, 24.825], [6.035, 1.316, 23.302], [9.848, 1.32, 24.827], [0.813, 2.984, 19.588], [2.196, 10.069, 22.817], [8.819, 8.441, 20.767], [9.851, 4.819, 24.825], [9.468, 10.022, 15.109], [1.061, 8.253, 21.094], [10.166, 3.072, 23.009], [3.521, 1.482, 20.52], [10.744, 4.617, 17.605], [8.701, 10.067, 24.4], [10.171, 10.072, 23.011], [4.918, 3.067, 23.012], [4.982, 8.282, 19.38], [0.851, 10.098, 19.33], [7.445, 6.57, 22.816], [10.169, 6.57, 23.006], [3.674, 6.558, 19.08], [4.973, 4.907, 19.458], [6.256, 6.52, 19.263], [10.173, 4.775, 19.615], [8.7, 3.069, 24.402], [4.92, 10.066, 23.009], [7.446, 10.064, 22.818], [7.41, 4.821, 24.772], [2.159, 8.318, 24.769], [4.975, 1.11, 19.136], [2.196, 6.566, 22.813], [7.591, 10.112, 20.657], [7.156, 9.863, 16.59], [4.92, 6.567, 23.009], [0.784, 1.323, 23.302], [2.304, 4.005, 16.304], [6.228, 9.991, 19.166], [3.659, 4.851, 21.08], [2.424, 10.054, 20.652], [2.437, 3.18, 20.744], [9.851, 8.317, 24.822], [6.305, 8.328, 21.115], [0.787, 8.318, 23.297], [6.038, 8.316, 23.302], [3.451, 6.566, 24.397], [3.45, 3.069, 24.4], [4.6, 8.316, 24.826], [7.645, 6.573, 20.707], [3.451, 10.066, 24.399], [7.443, 3.068, 22.819], [7.407, 1.318, 24.772], [10.283, 8.25, 19.422], [8.917, 3.084, 19.043], [2.158, 8.544, 14.306], [1.807, 6.883, 14.427], [4.809, 6.743, 15.887], [8.732, 10.519, 16.836], [6.317, 1.287, 21.089], [4.888, 4.591, 12.482], [9.145, 6.902, 16.488], [4.973, 8.113, 14.455], [5.377, 9.917, 14.148], [8.857, 10.416, 18.914], [4.368, 1.586, 17.352], [1.121, 6.514, 19.086], [3.793, 2.967, 14.307], [6.129, 3.226, 15.582], [2.314, 5.281, 17.572], [8.027, 4.196, 13.875], [9.344, 8.609, 12.792], [10.236, 3.225, 14.9], [8.881, 1.355, 20.927], [8.306, 7.678, 15.005], [2.78, 6.767, 16.422], [8.299, 1.831, 16.472], [3.595, 8.291, 20.953], [4.894, 10.063, 12.338], [9.746, 3.096, 16.694], [10.288, 1.326, 19.585]]}, "run_times": ["melt and quench of 2 cells with the learned potential PET-MAD, 64 runs (171 atoms): 3,088 to 7,959 s each on 4 vCPUs (AMD EPYC, Intel Xeon).", "r²SCAN relaxation, 128 runs (171 atoms): 127 to 1,144 s each on 16 vCPUs (AMD EPYC, Intel Xeon).", "HSE06 single point, 4 runs (171 atoms): 452 to 833 s each on 16 vCPUs (AMD EPYC, Intel Xeon)."]}